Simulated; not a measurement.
{"formula": "Mg2(BO3)F", "space_group": "Pnma", "property": "point defect", "of": {"defect": "Be on B's site"}, "method": {"name": "HSE06 supercell at one k-point, with the atoms held where r²SCAN left them after a search in PBEsol, and corrected for its size", "program": "VASP 6.6.1, with our DFT code for the band gap and the permittivities, and pydefect 0.10.1 for the correction"}, "notes": ["Charges from +1 to −1 were calculated, in a supercell of 112 atoms whose images lie 11.2 Å apart. There, at one mean-value k-point, away from Γ, VASP relaxed eight defect structures with PBEsol, and then, with r²SCAN, the best at each charge that the defect held. A relaxation stops, often at its first step in the second functional, once it is predicted to gain under 4 meV more in the first or 8 meV in the second, and that gain is counted. One that runs out of steps may have up to 50 meV left. The size correction (after Kumagai and Oba) uses a static permittivity of 5.9 to 9.1 by axis.", "Only the nearest neighbours are listed, so longer bonds may be left out.", "The remaining notes are on the crystal's structure and ground state.", "The gap in r²SCAN is typically 20 to 30% too narrow, by our tests."], "caution": "Some of these results are doubtful; see the notes after them.", "structure": {"cell": {"a": 9.328, "b": 3.091, "c": 9.41}, "sites": [["Mg", "4c", 0.1017, 0.25, 0.1813], ["Mg", "4c", 0.1345, 0.25, 0.57], ["B", "4c", 0.173, 0.25, 0.87], ["O", "4c", 0.0285, 0.25, 0.8571], ["O", "4c", 0.2387, 0.25, 0.0025], ["O", "4c", 0.2569, 0.25, 0.7483], ["F", "4c", 0.0081, 0.25, 0.39]], "relaxed_in": "r²SCAN", "starting_structure": "a measured one from the Crystallography Open Database"}, "values": {"host_band_gap_eV": 6.54, "stable_charges": [0, -1], "transition_levels": [{"charges": "0/-1", "above_valence_band_eV": 1.74, "below_conduction_band_eV": 4.8}]}, "ground_state": {"method": "r²SCAN", "program": "our DFT code", "energy_above_hull_meV_per_atom": 4, "magnetic_order": "none"}, "notes_on_the_results": {"notes": ["VASP then ran HSE06 on two of the defect's structures and on the perfect cell, with the atoms held. Those are the states that were stable in r²SCAN or might become so, and the hybrid hasn't tested any other charge. The valence-band top is the perfect cell's highest level, moved by r²SCAN's step from its k-point to the true top, and the gap of 6.5 eV is HSE06's by our DFT code.", "As the Fermi level rises through the gap, the defect's charge goes from 0 to −1. (0/−1) lies 1.74 eV above the valence-band top and 4.80 eV below the conduction-band bottom. No positive state was found to be stable in the gap.", "Counting from the valence-band top, the study from r²SCAN's energies, in the same gap, has (0/−1) at 1.86 eV.", "At a charge of −1, it has 3 O at 1.49 to 1.53 Å, where B had 3 O at 1.35 to 1.39 Å. At a charge of 0, with one unpaired electron and 78% of the atoms' spin on one O, it has 3 O at 1.48 to 1.54 Å, where B had 3 O at 1.35 to 1.39 Å.", "HSE06 often makes so wide a gap too narrow, by a few tenths of an eV or, in the widest, by over 2 eV, so levels may lie further from one edge or both than is given, and one just inside the true gap may be missed."], "on_the_method": {"known_error": "Only two deep acceptors' levels were checked, which were 0.06 and 0.13 eV deeper than measured."}}, "run_times": {"this_property": ["Our DFT code, r²SCAN single point (28 atoms, 32 k-points): 9 s on 4 vCPUs (AMD EPYC).", "Our DFT code, HSE06 single point with band energies (28 atoms, 24 k-points, bands at 2 k-points): 66 s on 16 vCPUs (AMD EPYC).", "Our DFT code, r²SCAN single point with band energies (28 atoms, 108 k-points, bands at 4 k-points): 21 s on 4 vCPUs (AMD EPYC).", "Our DFT code, r²SCAN DFPT Γ-point phonons, permittivity and Born charges with their ground state (28 atoms, 32 k-points, further k-points of its own for the field's response): 67 s on 16 vCPUs (AMD EPYC).", "pydefect, finite-size charge corrections, 9 runs: 2 to 3 s each on 4 vCPUs (AMD EPYC), summing to 23 s.", "Its runs, timed or not, include those on the perfect crystal, and the semilocal search for the defect's structures."]}}